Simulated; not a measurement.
{"formula": "Sr12Bi4PN3", "space_group": "Im-3m", "property": "electronic permittivity and Born charges", "method": {"name": "HSE06 perturbation theory, with the ions held, on the structure from r²SCAN+rVV10", "program": "dft", "known_error": "In our tests of HSE06 on 19 crystals without moments, the electronic permittivity was typically 2% from the measured one, and at worst 35% too low."}, "notes": ["The structure's stability wasn't tested in HSE06.", "The remaining notes are on the crystal's structure and ground state.", "The ground state's two gaps alone don't show whether spin–orbit coupling has inverted the bands.", "Without spin–orbit coupling, the gap in r²SCAN+rVV10 of a compound of Pb, Bi or Po can be far wider than the real one, as it is in PbTe and Bi₂Te₃.", "With spin–orbit coupling a gap in r²SCAN+rVV10 is usually too narrow, unless the bands are inverted, so it needn't be nearer the real one than the gap without."], "caution": "Some of these results are doubtful; see the notes after them.", "structure": {"cell": {"a": 10.656}, "sites": [["Sr", "12d", 0.25, 0, 0.5], ["Sr", "12e", 0.2653, 0, 0], ["Bi", "8c", 0.25, 0.25, 0.25], ["P", "2a", 0, 0, 0], ["N", "6b", 0, 0.5, 0.5]], "relaxed_in": "r²SCAN+rVV10", "starting_structure": "a calculated one from the Alexandria database"}, "values": {"electronic_permittivity": null, "refractive_index": null, "principal_refractive_indices": null, "birefringence": null, "reflectance_below_the_gap": null, "electronic_polarisability_Å3_per_formula_unit": null, "electronic_permittivity_tensor": null, "born_charges_e": null}, "ground_state": {"method": "r²SCAN+rVV10", "program": "dft", "energy_above_hull_meV_per_atom": 39, "magnetic_order": "none"}, "notes_on_the_results": {"notes": ["The numbers that follow are only as calculated, and are too unsure to count as results. The response to a field didn't converge with the k-points of our usual mesh, and no finer one was run.", "Electronic permittivity ε∞, with the ions held: 9.03. Well below the gap and above the vibrations, the mean gives a refractive index of 3.005.", "Born charges in e, as means over directions: Sr1 +2.53 (principal values +2.26, +2.67 and +2.67), Sr2 +2.53, Bi −3.26 (principal values −3.43, −3.43 and −2.90), P −4.00, N −4.45.", "Where the gap without exact exchange is narrow or closed, as it is here, HSE06's electronic permittivity can be far off.", "Spin–orbit coupling may invert the bands, and these values, which leave it out, could then be far off."]}, "run_times": {"this_property": ["HSE06 single point (20 atoms, 3×3×3 k-mesh): 26 s on 16 vCPUs (AMD EPYC).", "HSE06 DFPT permittivity and Born charges with their ground state (20 atoms, 3×3×3 k-mesh): 17 min on 32 vCPUs (Intel Xeon).", "Together these used 9.3 vCPU-hours."]}}